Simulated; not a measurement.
{"formula": "LaCo2GaN", "space_group": "Cmcm", "property": "orbital make-up of the electronic states", "method": {"name": "r²SCAN, with Löwdin's projections of the states", "program": "our DFT code", "known_error": "In our tests on 61 crystals, our DFT code and VASP agreed within 0.05 eV on a centre and 1 point on a share nine times in ten, but another choice of orbitals often changes a share by 10 to 60% of itself, and typically moves a centre by 0.1 eV, or by 0.3 for an early metal's d and 0.7 for a metal's p."}, "notes": ["Our DFT code projects the states on free atoms' orbitals, made orthogonal by Löwdin's method, and our own script averages over energy, so counts and shares are approximate.", "A shell's centre is the mean energy of the middle 80% of its filled states, over all its element's atoms, and its marks are the means around their 10% and 90% points. Its count includes its share of the bonds, so a formally empty shell has one too.", "What a shell has below the lowest energy that is counted, as in the 2s bands of N, O and F, is left out, so its count can be short.", "Energies are from the Fermi level, and states are counted down to −12 eV, or −17 for Ga 4s. A shell may have gaps between its marks, so its centre is a mean and needn't be a level. Weight in a distant band can pull a mark far out, and the centre too.", "Densities of states are of both spins, and are converged to about 5%, except beside narrow peaks and in dips. Those at the Fermi level are averaged over about 0.1 eV, so beside a steep edge they take in its tail.", "The rest of the states lies in shells that aren't named, such as most elements' outer s, or in no orbital, as between the atoms. Most metals' empty p shells aren't projected on, so their neighbours' counts and shares take in part of that weight.", "The d shell of La is wide enough to take in part of the neighbours' states, so its weight in the filled states and at the Fermi level can be too high.", "The f shell of La is empty in the free atom, so its count is mixed in from other states, and its weight in the filled states and at the Fermi level depends much on the projection.", "The remaining notes are on the crystal's structure and ground state.", "r²SCAN can give a metal moments that are too large, or that the real one lacks, and can choose the wrong order.", "r²SCAN puts the magnetic metals Cr, Fe and Co too low in energy beside many of their compounds, so this crystal's energy above the hull may be too high."], "caution": "The crystal's structure or ground state is in some doubt; see the notes after the results.", "values": {"filled_shells": {"La 5d": {"electrons_per_atom": 2.0, "centre_eV": -2.96, "lower_mark_eV": -6.6, "upper_mark_eV": -0.6}, "La 4f": {"electrons_per_atom": 0.2, "centre_eV": -2.28, "lower_mark_eV": -5.3, "upper_mark_eV": -0.4}, "Co 3d": {"electrons_per_atom": 7.7, "centre_eV": -2.29, "lower_mark_eV": -4.6, "upper_mark_eV": -0.7}, "Ga 4s": {"electrons_per_atom": 1.2, "centre_eV": -6.99, "lower_mark_eV": -8.3, "upper_mark_eV": -3.5}, "Ga 4p": {"electrons_per_atom": 2.4, "centre_eV": -2.73, "lower_mark_eV": -4.9, "upper_mark_eV": -0.9}, "N 2p": {"electrons_per_atom": 4.0, "centre_eV": -4.49, "lower_mark_eV": -5.9, "upper_mark_eV": -1.8}}, "states_at_the_fermi_level_per_eV_per_atom": 0.42, "mean_states_per_eV_per_atom_in_ranges_from_the_fermi_level": {"−1.5 to 0 eV": 0.8, "−0.3 to 0 eV": 0.44, "0 to 0.3 eV": 0.54, "0 to 1.5 eV": 0.67}, "shares_at_the_fermi_level_percent": {"Co 3d": 60, "La 5d": 14, "Ga 4p": 9, "N 2p": 8, "La 4f": 3, "Ga 4s": 1, "the rest": 5}, "states_at_the_fermi_level_per_eV_per_atom_of_its_element": {"La 5d": 0.29, "La 4f": 0.06, "Co 3d": 0.62, "Ga 4s": 0.027, "Ga 4p": 0.19, "N 2p": 0.16}}, "structure": {"cell": {"a": 3.916, "b": 11.087, "c": 6.882}, "sites": [["La", "4c", 0, 0.4445, 0.25], ["Co", "8f", 0, 0.1587, 0.0616], ["Ga", "4c", 0, 0.7249, 0.25], ["N", "4a", 0, 0, 0]], "relaxed_in": "r²SCAN", "starting_structure": "a calculated one from the Alexandria database"}, "ground_state": {"method": "r²SCAN", "program": "our DFT code", "energy_above_hull_meV_per_atom": 137, "magnetic_order": "antiferromagnetic"}, "notes_on_the_results": {"notes": ["Within 1.5 eV of the Fermi level the density of states, per eV and atom and averaged over about 0.1 eV, is highest (1.18) at −0.80 eV. Within 1.5 eV of the Fermi level it is lowest (0.41) at −0.05 eV.", "The remaining notes are on the crystal's structure and ground state.", "In its magnetic order, a distortion strains the crystal by up to 0.2% and shifts atoms by up to 0.02 Å, which is averaged out in the structure that is given."]}, "run_times": {"this_property": ["Our DFT code, r²SCAN single point with density of states (20 atoms, 175 k-points, 1,080-point k-mesh for the density of states, spin-polarised): 2.9 min on 16 vCPUs (AMD EPYC)."]}}